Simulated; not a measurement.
{"formula": "ZnTe", "space_group": "F-43m", "property": "a first look at the mean thermal expansion and, from orthorhombic up, each axis's", "method": {"name": "quasi-harmonic phonons in a learned potential, starting from the crystal as relaxed in r²SCAN+rVV10", "program": "the learned potential PET-OMAD", "settings": {"potential": "PET-OMAD"}, "run_in": "PET-OMAD", "by_quantity": ["bulk modulus: PET-OMAD, Reuss's bound at 300 K, on a structure that the potential relaxed and DFT didn't", "Grüneisen parameter, linear thermal expansion: PET-OMAD, quasi-harmonic to first order, on a structure that the potential relaxed and DFT didn't, at 300 K", "heat capacity: PET-OMAD, quasi-harmonic to first order, at constant pressure, on a structure that the potential relaxed and DFT didn't, at 300 K", "mean linear thermal expansion: PET-OMAD, quasi-harmonic to first order, on a structure that the potential relaxed and DFT didn't"], "in_general": "The potential, not DFT, relaxes the crystal, whose phonons are calculated with it pulled and pushed. Grüneisen's relation gives the expansion, at the volume of 0 K. A potential's phonons can change erratically with strain. Which axis expands most is often wrong. The potential gives the forces and stresses. Our own scripts relax the crystal and take its compliance and force constants by finite differences, phonopy interpolates those, and the scripts sum over the modes.", "caveats": ["This first-order formula was chosen here over the full quasi-harmonic one because it matched measured expansions better, and this crystal may have been among those compared."]}, "structure": {"cell": {"a": 6.082}, "sites": [["Zn", "4a", 0, 0, 0], ["Te", "4c", 0.25, 0.25, 0.25]], "relaxed_in": "r²SCAN+rVV10", "starting_structure": "a measured one from the Crystallography Open Database"}, "values": {"mean_linear_thermal_expansion_at_300_K_by_a_learned_potential_in_10⁻⁶/K": 8.7, "mean_linear_thermal_expansion_from_300_to_1000_K_by_a_learned_potential_in_10⁻⁶/K": 9.1, "mean_Grüneisen_parameter_at_300_K_by_a_learned_potential": 0.88, "thermal_pressure_coefficient_at_300_K_by_a_learned_potential_in_MPa/K": 1.25, "Reuss_bulk_modulus_at_300_K_by_a_learned_potential_in_GPa": "46.8 (and 48.7 at 0 K without vibrations)", "heat_capacity_at_constant_pressure_at_300_K_by_a_learned_potential_in_J/(K·mol_of_atoms)": 24.2, "thermal_expansion_along_a_at_300_K_by_a_learned_potential_in_10⁻⁶/K": 8.7, "thermal_expansion_along_b_at_300_K_by_a_learned_potential_in_10⁻⁶/K": 8.7, "thermal_expansion_along_c_at_300_K_by_a_learned_potential_in_10⁻⁶/K": 8.7}, "notes_on_the_results": {"notes": ["Thermal expansion, quasi-harmonic to first order, in the learned potential PET-OMAD, which learned PBEsol. The potential itself relaxed the crystal, to 28.03 Å³ per atom, and every value here is for that structure, which DFT didn't relax. The phonons are on a dense mesh, with the crystal pulled and pushed a little. It leaves out electrons, spins, defects, melting and other changes of phase, and any anharmonicity beyond the modes' shift with strain.", "At 300 K the mean linear coefficient is 8.7 × 10⁻⁶/K. The mean coefficient is 5.0 at 100 K, 8.0 at 200 K, 8.9 at 400 K, 9.1 at 500 K, 9.2 at 700 K, 9.2 at 1000 K and 9.3 at 1300 K, and averages 9.1 from 300 to 1000 K. The modes and the stiffness are kept as at 0 K, so a real crystal's coefficient usually rises further when hot.", "At 300 K the coefficient is the mean Grüneisen parameter, 0.88, times the heat capacity, 1.42 J/(K cm³), over three times the bulk modulus, 47.8 GPa by Reuss's bound, all at the volume that zero-point motion gives at 0 K. The first two multiply to the thermal pressure coefficient, by which the pressure rises at fixed volume: 1.25 MPa/K.", "The lowest third of the modes, at 54 cm⁻¹ on average and with 59% of their kinetic energy on Te, have a Grüneisen parameter of −0.63, and add −2.2 × 10⁻⁶/K to the mean coefficient. For the middle third (145 cm⁻¹, 54% on Te) those are 1.50 and 4.9, and for the highest (185 cm⁻¹, 63% on Zn) 1.85 and 5.9.", "Modes with a negative Grüneisen parameter, which stiffen as the crystal swells, take 2.3 × 10⁻⁶/K from the mean coefficient, which is 21% of what the rest adds. They lie at 53 cm⁻¹ on average, with 59% of their kinetic energy on Te.", "Zero-point motion changes the static crystal's volume by +0.40%, and warming to 300 K by a further +0.50%. That takes the bulk modulus from the static crystal's 48.7 GPa to 46.8. The heat capacity at 300 K is 24.0 J/(K·mol of atoms) at constant volume, and 24.2 at constant pressure."]}, "run_times": {"this_calculation": ["The learned potential PET-OMAD, relaxation (2 atoms): 7 s on 4 vCPUs (AMD EPYC).", "The learned potential PET-OMAD, relaxation, and quasi-harmonic phonons in supercells (2-atom unit cell): 23 s on 4 vCPUs (AMD EPYC).", "Together these used 2.0 vCPU-minutes."]}}